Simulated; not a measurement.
{"formula": "MgZrSb2", "space_group": "P-3m1", "property": "Mössbauer parameters", "of": {"nucleus": "121Sb"}, "method": {"name": "r²SCAN+rVV10", "program": "dft", "known_error": "In our tests its isomer shifts missed 16 measured ones by 0.5 mm/s on average, and its quadrupole couplings missed 83 measured ones of various elements, three of them Sb's, by 10% in the median."}, "notes": ["The parameters are for atoms at rest. Velocities are for the γ ray of 37.13 keV. The coupling is eQVzz, for the ground level's tabulated quadrupole moment Q of −543 mb (Stone, IAEA, INDC(NDS)-0833, 2021).", "The isomer shift is against InSb, from the density at the nucleus by a straight line that is fitted to the measured shifts of 16 sites. In our tests that line put InSb itself at +0.47 mm/s, and not at zero. How well it ranks similar crystals hasn't been tested.", "Spin–orbit coupling is left out, which can move the gradients at and beside Sb. In our tests it moved some heavy elements' by next to nothing, and Bi's in Bi₂Se₃ by over half."], "values": {"sites": {"Sb": {"isomer_shift_mm_per_s": 0.99, "quadrupole_coupling_mm_per_s": 1.17, "Vzz_1e21_V_per_m2": -2.68, "asymmetry": 0, "Vzz_axis": "along c"}}}, "structure": {"cell": {"a": 4.112, "c": 6.915}, "sites": [["Mg", "1a", 0, 0, 0], ["Zr", "1b", 0, 0, 0.5], ["Sb", "2d", "1/3", "2/3", 0.2497]], "relaxed_in": "r²SCAN+rVV10", "starting_structure": "a calculated one from the Alexandria database"}, "ground_state": {"method": "r²SCAN+rVV10", "program": "dft", "energy_above_hull_meV_per_atom": 12, "magnetic_order": "none"}, "notes_on_the_results": {"notes": ["By Löwdin's projections, Sb's valence shell holds 1.69 s and 4.14 p electrons, of which the p orbital along the axis of Vzz holds 1.43 electrons, and the two across it 1.36 each on average. These counts move charge from anions to cations, so they compare only between sites with like neighbours, and to about 0.03 electron. In our tests an imbalance of under 0.2 electron followed the gradient poorly. In a few test crystals an s electron was worth about −19 mm/s of shift, and a p electron +1."]}, "run_times": {"this_property": ["r²SCAN+rVV10 single point with electric field gradients, 2 runs (4 atoms): 15 s (4,356 k-points) and 21 s (11,664 k-points) on 16 vCPUs (Intel Xeon).", "r²SCAN+rVV10 single point (4 atoms, 2,560 k-points): 51 s on 4 vCPUs (Intel Xeon).", "Together these used 13 vCPU-minutes."]}}